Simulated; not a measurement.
{"formula": "LiGd2Ru", "space_group": "Fm-3m", "property": "plasma frequency and Fermi velocity", "method": {"name": "r²SCAN", "program": "The DFT code and BoltzTraP2 26.3.1", "known_error": "In our tests on 28 metals, its plasma frequencies missed the measured ones by 13% in the median and were mostly too high, most of all in the magnets Fe and FeSn, at 1.7 and 2.6 times the measured."}, "notes": ["BoltzTraP2 interpolated the bands from 84 irreducible k-points. The sums over the Fermi surface are at 300 K, without spin–orbit coupling. The plasma frequency is Drude's, unscreened. All electrons are taken to have one mean free path λ, which isn't calculated. Correlations that make electrons heavier are left out.", "These are the figures of the magnetic order that is given, and can change much with that order.", "The remaining notes are on the crystal's structure and ground state.", "r²SCAN can give a metal moments that are too large, or that the real one lacks, and can choose the wrong order."], "values": {"plasma_frequency_eV": 3.82, "rms_fermi_velocity_1e5_m_per_s": 5.07, "resistivity_times_mean_free_path_1e-16_ohm_m2": 18.0, "spin_polarisation_of_current_percent": 62}, "structure": {"cell": {"a": 7}, "sites": [["Li", "4a", 0, 0, 0], ["Gd", "8c", 0.25, 0.25, 0.25], ["Ru", "4b", 0.5, 0.5, 0.5]], "relaxed_in": "r²SCAN", "starting_structure": "a calculated one from the Materials Project"}, "ground_state": {"method": "r²SCAN", "program": "dft", "energy_above_hull_meV_per_atom": 16, "magnetic_order": "ferromagnetic"}, "notes_on_the_results": {"notes": ["The mean plasma frequency is 3.44 eV for the majority spin and 1.67 eV for the minority spin, which add in squares. In these sums the two spins have 0.36 and 0.11 states per eV and atom, with root-mean-square velocities of 5.18 and 4.65 × 10⁵ m/s. With one relaxation time, the current's spin polarisation is 62%, in favour of the majority spin."]}, "run_times": {"this_property": ["r²SCAN single point with band energies, 2 runs (4 atoms, 14×14×14 k-mesh, spin-polarised): 20 s (bands at 84 k-points) and 23 s (bands at 45 k-points) on 4 vCPUs (Intel Xeon).", "r²SCAN single point with band energies (4 atoms, 14×14×14 k-mesh, bands at 320 k-points, spin-polarised): 23 s on 16 vCPUs (Intel Xeon).", "BoltzTraP2, band interpolation and Boltzmann transport, 2 runs (4 atoms, 5 bands): 12 s (84 irreducible k-points) and 15 s (45 irreducible k-points) on 4 vCPUs (AMD EPYC).", "Together these used 11 vCPU-minutes."]}}